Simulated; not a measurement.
{"formula": "C14H13NO4S", "space_group": "P-1", "property": "electric field gradients and quadrupole couplings", "method": {"name": "r²SCAN+rVV10", "program": "dft", "known_error": "In our tests on 74 crystals, 83 quadrupole couplings of various elements lay typically 10% from the measured ones, and within 25% four times in five, though small ones can be far off."}, "notes": ["The gradients are for atoms at rest. Vzz is the tensor's principal value of largest size. A coupling is the size of eQVzz/h, for the isotope's tabulated quadrupole moment Q (Stone, IAEA, INDC(NDS)-0833, 2021). A site's number counts its element's sites in the structure's order.", "Our tests had no ²H, and no ¹⁴N in a molecule. Where water or a CH₃, NH₃ or NH₄ group turns, a measured coupling is an average, and can be far smaller.", "The remaining notes are on the crystal's structure and ground state.", "In a crystal of molecules, the gap in r²SCAN+rVV10 was typically 35 to 45% narrower than by G₀W₀ in our tests."], "caution": "Some of these results are doubtful; see the notes after them.", "values": {"sites": {"C1": {"Vzz_1e21_V_per_m2": 3.74, "asymmetry": 0.84}, "C2": {"Vzz_1e21_V_per_m2": 1.98, "asymmetry": 0.79}, "C3": {"Vzz_1e21_V_per_m2": 2.81, "asymmetry": 0.04}, "C4": {"Vzz_1e21_V_per_m2": 2.96, "asymmetry": 0.19}, "C5": {"Vzz_1e21_V_per_m2": -3.18, "asymmetry": 0.02}, "C6": {"Vzz_1e21_V_per_m2": -2.05, "asymmetry": 0.34}, "C7": {"Vzz_1e21_V_per_m2": 3.37, "asymmetry": 0.26}, "C8": {"Vzz_1e21_V_per_m2": 2.61, "asymmetry": 0.19}, "C9": {"Vzz_1e21_V_per_m2": 3.3, "asymmetry": 0.22}, "C10": {"Vzz_1e21_V_per_m2": 3.37, "asymmetry": 0.07}, "C11": {"Vzz_1e21_V_per_m2": 2.53, "asymmetry": 0.2}, "C12": {"Vzz_1e21_V_per_m2": 3.55, "asymmetry": 0.14}, "C13": {"Vzz_1e21_V_per_m2": 2.96, "asymmetry": 0.2}, "C14": {"Vzz_1e21_V_per_m2": 0.61, "asymmetry": 0.22}, "H1": {"Vzz_1e21_V_per_m2": 2.91, "asymmetry": 0.06, "isotope": "2H", "quadrupole_coupling_size_MHz": 0.201, "highest_NQR_line_MHz": 0.154}, "H2": {"Vzz_1e21_V_per_m2": 3.2, "asymmetry": 0.18, "isotope": "2H", "quadrupole_coupling_size_MHz": 0.221, "highest_NQR_line_MHz": 0.176}, "H3": {"Vzz_1e21_V_per_m2": 2.91, "asymmetry": 0.06, "isotope": "2H", "quadrupole_coupling_size_MHz": 0.201, "highest_NQR_line_MHz": 0.154}, "H4": {"Vzz_1e21_V_per_m2": 2.21, "asymmetry": 0.17, "isotope": "2H", "quadrupole_coupling_size_MHz": 0.153, "highest_NQR_line_MHz": 0.121}, "H5": {"Vzz_1e21_V_per_m2": 2.82, "asymmetry": 0.04, "isotope": "2H", "quadrupole_coupling_size_MHz": 0.195, "highest_NQR_line_MHz": 0.148}, "H6": {"Vzz_1e21_V_per_m2": 2.88, "asymmetry": 0.07, "isotope": "2H", "quadrupole_coupling_size_MHz": 0.199, "highest_NQR_line_MHz": 0.153}, "H7": {"Vzz_1e21_V_per_m2": 2.88, "asymmetry": 0.05, "isotope": "2H", "quadrupole_coupling_size_MHz": 0.199, "highest_NQR_line_MHz": 0.152}, "H8": {"Vzz_1e21_V_per_m2": 2.9, "asymmetry": 0.07, "isotope": "2H", "quadrupole_coupling_size_MHz": 0.2, "highest_NQR_line_MHz": 0.154}, "H9": {"Vzz_1e21_V_per_m2": 2.88, "asymmetry": 0.05, "isotope": "2H", "quadrupole_coupling_size_MHz": 0.199, "highest_NQR_line_MHz": 0.152}, "H10": {"Vzz_1e21_V_per_m2": 2.84, "asymmetry": 0.04, "isotope": "2H", "quadrupole_coupling_size_MHz": 0.196, "highest_NQR_line_MHz": 0.149}, "H11": {"Vzz_1e21_V_per_m2": 2.82, "asymmetry": 0.05, "isotope": "2H", "quadrupole_coupling_size_MHz": 0.195, "highest_NQR_line_MHz": 0.149}, "H12": {"Vzz_1e21_V_per_m2": 2.78, "asymmetry": 0.06, "isotope": "2H", "quadrupole_coupling_size_MHz": 0.192, "highest_NQR_line_MHz": 0.147}, "H13": {"Vzz_1e21_V_per_m2": 2.74, "asymmetry": 0.01, "isotope": "2H", "quadrupole_coupling_size_MHz": 0.19, "highest_NQR_line_MHz": 0.143}, "O1": {"Vzz_1e21_V_per_m2": -12.5, "asymmetry": 0.45, "isotope": "17O", "quadrupole_coupling_size_MHz": 7.77, "highest_NQR_line_MHz": 2.25}, "O2": {"Vzz_1e21_V_per_m2": 12.5, "asymmetry": 0.13, "isotope": "17O", "quadrupole_coupling_size_MHz": 7.76, "highest_NQR_line_MHz": 2.32}, "O3": {"Vzz_1e21_V_per_m2": 11.6, "asymmetry": 0.16, "isotope": "17O", "quadrupole_coupling_size_MHz": 7.17, "highest_NQR_line_MHz": 2.14}, "O4": {"Vzz_1e21_V_per_m2": 12.0, "asymmetry": 0.13, "isotope": "17O", "quadrupole_coupling_size_MHz": 7.45, "highest_NQR_line_MHz": 2.23}, "N": {"Vzz_1e21_V_per_m2": -9.69, "asymmetry": 0.31, "Vzz_axis": "at 69° to the line to its nearest atom, an H", "isotope": "14N", "quadrupole_coupling_size_MHz": 4.79, "highest_NQR_line_MHz": 3.96}, "S": {"Vzz_1e21_V_per_m2": 3.69, "asymmetry": 0.22, "isotope": "33S", "quadrupole_coupling_size_MHz": 6.19, "highest_NQR_line_MHz": 3.12}}}, "structure": {"cell": {"a": 5.086, "b": 6.785, "c": 19.317, "alpha": 81.67, "beta": 83.07, "gamma": 72.85}, "sites": [["C", "2i", 0.0151, 0.2852, 0.4456], ["C", "2i", 0.032, 0.1063, 0.4084], ["C", "2i", 0.0599, 0.1186, 0.127], ["C", "2i", 0.0334, 0.2659, 0.8697], ["C", "2i", 0.0626, 0.7659, 0.3405], ["C", "2i", 0.1575, 0.759, 0.172], ["C", "2i", 0.1348, 0.9015, 0.9145], ["C", "2i", 0.1578, 0.0548, 0.669], ["C", "2i", 0.2055, 0.9513, 0.1706], ["C", "2i", 0.1744, 0.8858, 0.6344], ["C", "2i", 0.1759, 0.0967, 0.913], ["C", "2i", 0.2517, 0.9264, 0.4174], ["C", "2i", 0.266, 0.7559, 0.3841], ["C", "2i", 0.3044, 0.7149, 0.9567], ["H", "2i", 0.0973, 0.2675, 0.1268], ["H", "2i", 0.0977, 0.4271, 0.7049], ["H", "2i", 0.0736, 0.4149, 0.8668], ["H", "2i", 0.2104, 0.3905, 0.5047], ["H", "2i", 0.1872, 0.6038, 0.976], ["H", "2i", 0.3145, 0.0484, 0.7034], ["H", "2i", 0.3525, 0.9713, 0.2031], ["H", "2i", 0.3244, 0.1154, 0.9455], ["H", "2i", 0.346, 0.7468, 0.6406], ["H", "2i", 0.3775, 0.7567, 1.0018], ["H", "2i", 0.4079, 0.9194, 0.4517], ["H", "2i", 0.432, 0.6144, 0.3925], ["H", "2i", 0.4844, 0.6357, 0.9238], ["O", "2i", 0.1917, 0.5635, 0.5525], ["O", "2i", 0.2372, 0.2691, 0.4768], ["O", "2i", 0.3082, 0.3608, 0.2133], ["O", "2i", 0.4409, 0.4149, 0.7479], ["N", "2i", 0.0866, 0.5887, 0.3059], ["S", "2i", 0.3068, 0.5547, 0.235]], "relaxed_in": "r²SCAN+rVV10", "starting_structure": "a measured one from the Crystallography Open Database"}, "ground_state": {"method": "r²SCAN+rVV10", "program": "dft", "energy_above_hull_meV_per_atom": 203, "magnetic_order": "none"}, "notes_on_the_results": {"notes": ["By Löwdin's projections, N's p orbital along the axis of Vzz holds 1.72 electrons, and the two across it 1.24 each on average. These counts move charge from anions to cations, so they compare only between sites with like neighbours, and to about 0.03 electron. In our tests such counts followed large changes of a gradient, but not always those of about 10%.", "Where the asymmetry is near 1, Vzz's sign and axis say little.", "The remaining notes are on the crystal's structure and ground state.", "Its volume ends 8% smaller than in the measured structure from which it began. The calculation leaves out thermal and zero-point expansion."]}, "run_times": {"this_property": ["r²SCAN+rVV10 single point with electric field gradients (66 atoms, 70 k-points): 15 s on 16 vCPUs (AMD EPYC).", "r²SCAN+rVV10 single point (66 atoms, 70 k-points): 23 s on 16 vCPUs (AMD EPYC).", "Together these used 10 vCPU-minutes."]}}